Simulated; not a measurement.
{"material": "bilayer CrAgP₂Se₆", "family": "van der Waals bilayers", "design": {"layer": "CrAgP2Se6"}, "joint": "bilayer CrAgP₂Se₆", "method": "Two layers in vacuum, at 0 K, with their atoms and lattice relaxed in r²SCAN+rVV10 (PAW, 500 eV, and 700 eV for the lattice). They are also pressed up to 1.2 Å closer and relaxed again, and the lower minimum is kept. Stiffnesses are those between the layers' centres of mass, with each plane of atoms free to move as a whole, and that for shear is the mean of two directions. The parted layers keep the joint's lattice. Where a crystal has two unlike gaps that alternate, only one is calculated. Band gaps are found on a k-mesh, where any spin–orbit shift is r²SCAN's, and any shift to HSE06 is interpolated from a mesh that may be coarser. Energies and forces have no spin–orbit coupling or dipole correction. No other stacking, magnetic order or charge-density wave is sought.", "check_against_measurements": {"summary": "Against the shear modes of few-layer graphene, hBN and 18 stacks of chalcogenides, measured by Raman scattering or pump and probe, the mean shear stiffness was 38% off in a change between two of them, and it met the check's bar only without Bi₂Te₃ (Zhao et al., 2014), which had been set aside beforehand. It was too low in every case, and by 26 to 62% in the tellurides, among them MnBi₂Te₄ (Bartram et al., 2022), the only magnet or ternary, and one crystal's softer direction was threefold off (Froehlicher et al., 2017). Against breathing modes the normal stiffness was too low in 17 of 20 crystals, and most of its error is from Bi₂Te₃ and MnBi₂Te₄, whose measurements others contradict. The gap was 0.15 Å wider on average than 26 bulk crystals' (Crystallography Open Database), or 0.08 Å without the four whose outermost atoms are pnictogens. The work of separation missed its bar, and at 0.19 J/m² off in a change did no better than predicting none.", "properties": {"shear stiffness": {"bar": "met", "least_change_taken_as_resolved": "40%"}, "normal stiffness": {"bar": "missed, with an error in a change of 76% on all 20 crystals, against a bar of 28%, and 104% for predicting no change", "least_change_taken_as_resolved": "80%"}, "gap between the layers": {"bar": "missed, with an error in a change of 0.33 Å, against a bar of 0.15, and 0.64 for predicting no change", "least_change_taken_as_resolved": "0.35 Å"}}, "failed": {"work of separation": "an error in a change of 0.19 J/m², against a bar of 0.10 and 0.19 for predicting no change"}}, "start": "The layers began as they lie in a library's structure of the crystal, which a learned potential had relaxed. The library doesn't list that structure as measured. Their gap began at 3.64 Å. Once relaxed, they were pressed 1.2 Å closer and relaxed again, which led to the same energy, within 0.002 J/m².", "spins": "The spins began parallel. The cell's moment is 6.00 μB.", "k_mesh": [10, 10], "values": {"normal_stiffness_GPa_per_nm": 48.0, "breathing_mode_per_cm": 28.3, "breathing_mode_share_of_rigid_motion": 0.99, "shear_stiffness_GPa_per_nm": 11.1, "shear_modes_per_cm": [13.4, 13.9], "gap_between_outermost_nuclei_angstrom": 3.344, "nearest_atoms": "Se–Se", "nearest_distance_angstrom": 3.85, "work_of_separation_J_per_m2": 0.259, "rigid_pull_angstrom_and_J_per_m2": [[-0.3585, 0.0488], [-0.1785, 0.01], [0.0015, 0.0], [0.1815, 0.0071], [0.3615, 0.0235], [0.5415, 0.0443], [0.7215, 0.0664], [0.9015, 0.0879], [1.0815, 0.1078]], "one_layer_as_it_lies_in_the_joint": {"method": "HSE06 without spin–orbit coupling", "band_gap_eV": 1.84}, "bilayer": {"method": "HSE06 without spin–orbit coupling", "band_gap_eV": 1.64}}, "structure_before_relaxing": {"lattice_angstrom": [[6.3811, 0.0, 0.0], [-3.1904, 5.5263, 0.0], [0.0, 0.0, 25.92]], "symbols": ["Cr", "Se", "Ag", "Se", "Se", "Se", "Se", "Se", "P", "P", "Cr", "Se", "Ag", "Se", "Se", "Se", "Se", "Se", "P", "P"], "positions_angstrom": [[0.003, 3.682, 9.431], [-1.049, 5.29, 7.725], [3.192, 1.841, 9.431], [-1.915, 3.79, 11.138], [1.049, 5.29, 11.136], [0.866, 1.973, 11.131], [-0.866, 1.973, 7.726], [1.915, 3.79, 7.731], [6.379, 0.002, 8.321], [6.378, 0.001, 10.541], [1.031, 5.462, 16.489], [3.168, 1.543, 14.782], [4.22, 3.621, 16.489], [2.303, 0.044, 18.195], [5.267, 1.543, 18.194], [1.894, 3.752, 18.189], [0.162, 3.752, 14.784], [6.133, 0.043, 14.789], [1.025, 1.782, 15.379], [1.024, 1.78, 17.599]], "layer": [0, 0, 0, 0, 0, 0, 0, 0, 0, 0, 1, 1, 1, 1, 1, 1, 1, 1, 1, 1]}, "structure": {"lattice_angstrom": [[6.3225, -0.0012, 0.0], [-3.1621, 5.475, 0.0], [0.0, 0.0, 25.92]], "symbols": ["Cr", "Se", "Ag", "Se", "Se", "Se", "Se", "Se", "P", "P", "Cr", "Se", "Ag", "Se", "Se", "Se", "Se", "Se", "P", "P"], "positions_angstrom": [[0.004, 3.662, 9.583], [-1.041, 5.28, 7.891], [3.171, 1.839, 9.585], [-1.92, 3.76, 11.287], [1.048, 5.287, 11.269], [0.89, 1.947, 11.273], [-0.871, 1.943, 7.892], [1.933, 3.756, 7.895], [6.331, 0.009, 8.485], [6.329, 0.01, 10.69], [1.009, 5.402, 16.335], [3.124, 1.545, 14.631], [4.171, 3.57, 16.334], [2.247, 0.023, 18.028], [5.222, 1.545, 18.027], [1.892, 3.685, 18.024], [0.124, 3.686, 14.65], [6.099, 0.018, 14.645], [1.011, 1.752, 15.228], [1.013, 1.75, 17.434]], "layer": [0, 0, 0, 0, 0, 0, 0, 0, 0, 0, 1, 1, 1, 1, 1, 1, 1, 1, 1, 1]}, "run_times": ["r²SCAN+rVV10 relaxation of the lattice in the DFT code, 2 runs (20 atoms): 707 to 1,592 s each on 16 vCPUs (AMD EPYC).", "r²SCAN+rVV10 relaxation, 3 runs (10 to 20 atoms): 74 to 204 s each on 16 vCPUs (AMD EPYC).", "r²SCAN+rVV10 single points, 78 runs (20 atoms): 70 to 403 s each on 16 vCPUs (AMD EPYC, Intel Xeon).", "r²SCAN+rVV10 band edges, 4 runs (10 to 20 atoms): 30 to 133 s each on 16 vCPUs (AMD EPYC, Intel Xeon).", "HSE06 band edges, 2 runs (10 to 20 atoms): 343 to 957 s each on 16 vCPUs (AMD EPYC, Intel Xeon)."]}